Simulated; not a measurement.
{"formula": "HfSbS", "space_group": "C2/m", "property": "Bader charges", "method": {"name": "r²SCAN, with Bader's analysis of the density", "program": "our DFT code", "known_error": "In our tests on over 100 crystals, our DFT code's and VASP's mean charges of an element differed by 0.01 e in the median, and by about 0.3 e at most, in perchlorates, where our DFT code's match a calculation with all the electrons."}, "notes": ["A Bader charge is not an oxidation state: in a salt it's usually smaller, and in an alloy it also counts how the atoms share the space.", "Our own script averages the atoms' charges, and gives any maximum of the density on a bond between two like atoms of a non-metal or metalloid to those atoms.", "Electrons between the atoms, as in an electride, count as an atom's unless the density has a maximum there.", "The values leave out spin–orbit coupling."], "structure": {"cell": {"a": 13.638, "b": 3.58, "c": 6.084, "beta": 107.87}, "sites": [["Hf", "4i", 0.1462, 0, 0.0741], ["Sb", "4i", 0.4926, 0, 0.7426], ["S", "4i", 0.2224, 0, 0.7435]], "relaxed_in": "r²SCAN", "starting_structure": "a calculated one from the Alexandria database"}, "values": {"mean_charges_e": {"Hf": 1.88, "Sb": -0.71, "S": -1.17}, "mean_basin_volumes_Å3": {"Hf": 14.1, "Sb": 31.1, "S": 25.6}}, "ground_state": {"method": "r²SCAN", "program": "our DFT code", "energy_above_hull_meV_per_atom": 80, "magnetic_order": "none"}, "run_times": {"this_property": ["Our DFT code, r²SCAN single point with Bader charges (6 atoms, 648 k-points): 54 s on 4 vCPUs (Intel Xeon)."]}}